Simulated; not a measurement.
{"formula": "Cs3LaBr6", "space_group": "C2/c", "property": "band gap", "method": {"name": "HSE06, without phonons or spin–orbit coupling, but for the values that name the coupling", "program": "dft"}, "notes": ["The change that spin–orbit coupling makes to the gap is from HSE06 made self-consistent with it."], "caution": "The crystal's structure or ground state is in some doubt; see the notes after the results.", "values": {"band_gap_eV": 5.36, "gap_type": "direct", "valence_top_at": "Γ", "conduction_bottom_at": "Γ", "least_direct_gap_eV": 5.36, "band_gap_with_spin_orbit_eV": 5.3, "least_direct_gap_with_spin_orbit_eV": 5.3}, "structure": {"cell": {"a": 28.416, "b": 8.59, "c": 13.624, "beta": 98.93}, "sites": [["Cs", "8f", 0.049, 0.2054, 0.9221], ["Cs", "8f", 0.1565, 0.1835, 0.6449], ["Cs", "8f", 0.159, 0.3238, 0.2961], ["La", "4c", 0.25, 0.25, 0], ["La", "4e", 0, 0.2985, 0.25], ["Br", "8f", 0.058, 0.2597, 0.4433], ["Br", "8f", 0.0606, 0.0561, 0.1798], ["Br", "8f", 0.0599, 0.444, 0.6991], ["Br", "8f", 0.1725, 0.038, 0.9171], ["Br", "8f", 0.17, 0.4511, 0.0308], ["Br", "8f", 0.2495, 0.1085, 0.197]], "relaxed_in": "r²SCAN+rVV10", "starting_structure": "a calculated one from the Materials Project"}, "ground_state": {"method": "r²SCAN+rVV10", "program": "dft", "energy_above_hull_meV_per_atom": 16, "band_gap_eV": 4.4, "magnetic_order": "none"}, "notes_on_the_results": {"notes": ["The remaining notes are on the crystal's structure and ground state.", "Another structure of this formula, one built by analogy with a form of Cs₃LaI₆, in space group P4_2/m, lies 5 meV per atom below the crystal."], "on_the_method": {"known_error": "In our tests on ten ionic halides to which it gave 4 to 6 eV, HSE06 was 1.1 to 2.6 eV narrower than the measured band gap."}}, "run_times": {"this_property": ["HSE06 single point with band energies (40 atoms, 4 k-points, bands at 3 k-points): 32 s on 32 vCPUs (AMD EPYC).", "r²SCAN+SOC single point with band energies (40 atoms, 6 k-points, with a search for the band edges over many further k-points): 50 s on 16 vCPUs (AMD EPYC).", "HSE06+SOC single point (40 atoms, 4 k-points): 1.8 min on 32 vCPUs (AMD EPYC).", "r²SCAN single point (40 atoms, 6 k-points): 27 s on 4 vCPUs (AMD EPYC).", "r²SCAN single point (40 atoms, 24 k-points): 18 s on 16 vCPUs (AMD EPYC).", "r²SCAN single point with band energies, 2 runs (40 atoms, 6 k-points): 40 s (bands at 27 k-points) and 40 s (bands at 28 k-points) on 16 vCPUs (AMD EPYC).", "Together these used 1.9 vCPU-hours."]}}